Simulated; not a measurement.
{"formula": "CaNi3AlB", "space_group": "P6/mmm", "property": "optical response and colour of a metal", "method": {"name": "r²SCAN", "program": "dft", "known_error": "In our tests on 21 metals, its reflectance near 633 nm missed the measured one by 4 percentage points in the median, but by 19 to 28 in copper, TiN and AuAl₂, and in an earlier test by 38 in VN."}, "notes": ["The spectrum is that of independent particles, without local fields or spin–orbit coupling. The free electrons' damping isn't calculated, but taken as 0.1 eV. The transitions between bands are smeared by 0.1 eV, and their lifetimes, which would smooth peaks and dips, are left out.", "A reflectance is a flat surface's at normal incidence, and the colour is that of its mirror reflection in daylight. They and ε are means over polarisations. The film is free-standing and has that mean ε, and the sunlight is AM1.5G. The sphere is far smaller than the wavelength, and a value for a range is a mean over photon energy. The dip is the lowest clear local minimum from 390 to 750 nm, and its place is only rough.", "The lowest plasmon is taken as the first energy at which ε₁ rises through zero with an ε₂ under 2, or under 5 if that zero is sharp. The strongest peak of energy loss can lie far higher."], "values": {"unscreened_plasma_energy_of_free_electrons_eV": 3.33, "least_unscreened_plasma_energy_over_polarisations_eV": 2.84, "polarisation_of_plasmon_and_onset": "along c", "lowest_plasmon_eV": 4.39, "interband_onset_eV": null, "width_of_clear_window_above_plasmon_eV": 0.0, "reflectance_percent": {"450 nm": 42, "550 nm": 54, "633 nm": 57, "650 nm": 57}, "permittivity_at_633_nm": {"ε1": -5.9, "ε2": 17}, "dip_in_reflectance": {"wavelength_nm": 400, "reflectance_percent": 35}, "interband_ε2": {"0.5 eV": 43, "0.75 eV": 40, "1 eV": 43, "1.25 eV": 34, "1.5 eV": 27, "2 eV": 16, "3 eV": 6.6, "5 eV": 7.1}, "plasmonic_quality_−ε1/ε2_at_633_nm": 0.35, "colour_CIELAB": {"L*": 78, "a*": -1, "b*": 13, "C*": 13}, "sunlight_absorbed_by_an_opaque_piece_percent": 43, "daylight_through_a_10_nm_film_percent": 33, "width_of_hyperbolic_range_eV": 0.0, "absorption_of_a_small_sphere_in_water_um2_per_um3": {"400 to 700 nm": 23, "700 to 1350 nm": 5.2}, "mean_interband_ε2_from_800_to_2500_nm": 38}, "structure": {"cell": {"a": 5.209, "c": 6.61}, "sites": [["Ca", "1a", 0, 0, 0], ["Ca", "1b", 0, 0, 0.5], ["Ni", "6i", 0.5, 0, 0.3003], ["Al", "2c", "1/3", "2/3", 0], ["B", "2d", "1/3", "2/3", 0.5]], "relaxed_in": "r²SCAN", "starting_structure": "a calculated one, made by putting other elements into a structure from the Materials Project or the Crystallography Open Database and relaxing it with the learned potential PET-OMat"}, "ground_state": {"method": "r²SCAN", "program": "dft", "energy_above_hull_meV_per_atom": 0, "magnetic_order": "none"}, "notes_on_the_results": {"notes": ["The free electrons' plasma energy is 3.33 eV (2.8 across c and 4.2 along c). The plasmon is given for light polarised along c, where the crystal conducts best. That polarisation's ε₁ first rises through zero at 0.71 eV, but with an ε₂ of 43 that is too damped to count as a plasmon. The lowest zero that is sharp, or has little loss, is the plasmon at 4.39 eV. By axis, the lowest plasmons are: none under 8 eV (a zero at 0.40 eV is too damped) across c and 4.39 eV (a zero at 0.71 eV is too damped) along c.", "Up to 8 eV, the mean ε₂ of the transitions between bands has local peaks of 43 at 1.0 eV and 9.3 at 3.9 eV. For light polarised along c, the ε₂ of the transitions between bands is already over 1 at 0.3 eV, the lowest energy that is looked at, so no onset is given. It is over 1 at the plasmon, so no clear window, in which it would stay under 1, opens there.", "At 633 nm, by axis, ε is −2.9 + 13i across c and −12 + 24i along c. Depending on the polarisation, it reflects 52% across c and 67% along c, a contrast of 15 points.", "The absorption of a small sphere of it in water has no strong, clear peak between 0.5 and 5 eV, but rises to 69 μm² per μm³ by 5 eV. The sphere's plasmon needs ε₁ near −3.5 and a small ε₂.", "From 2.61 eV to 4.38 eV, ε₁ is negative for one polarisation and positive for another, and that is the widest of several such stretches. But to count as hyperbolic it has to be larger in size than ε₂ in both, and no such range is 0.05 eV wide. Within that stretch it comes nearest at 3.04 eV, where ε is 3.1 + 5.9i across c and −4.2 + 8.1i along c."]}, "run_times": {"this_property": ["r²SCAN single point with independent-particle optics (12 atoms, 567 k-points, 161 bands, k·p interpolation between the k-points): 1.9 min on 4 vCPUs (AMD EPYC)."]}}